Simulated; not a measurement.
{"formula": "InGa3N4", "space_group": "Cm", "property": "point defect", "of": {"defect": "Si on Ga's site", "site": ["Ga", "2a", 0.4981, 0, 0.5038]}, "method": {"name": "DD-RSH-CAM supercell at one k-point, with the atoms held where r²SCAN left them after a search in PBEsol, and corrected for its size", "program": "VASP 6.6.1, with our DFT code for the band gap and the permittivities, and pydefect 0.10.1 for the correction", "known_error": "Seventeen donors' levels were 0.19 eV from measured ones on average, but the six deeper than 0.1 eV were 0.4 off and the worst 1.7."}, "notes": ["A DX centre isn't ruled out, since the search has missed that deep state of charge −1 in other such donors. Only the nearest neighbours are listed, so longer bonds may be left out.", "A shallow level's depth isn't the hybrid's own, since the model takes its mass and permittivity from the study in r²SCAN.", "The remaining notes are on the crystal's structure and ground state.", "The gap in r²SCAN is typically 20 to 30% too narrow, by our tests."], "caution": "Some of these results are doubtful; see the notes after them.", "structure": {"cell": {"a": 12.063, "b": 3.266, "c": 5.681, "beta": 117.8}, "sites": [["In", "2a", 0, 0, 0], ["Ga", "2a", 0.2459, 0, 0.5812], ["Ga", "2a", 0.4981, 0, 0.5038], ["Ga", "2a", 0.7542, 0, 0.0913], ["N", "2a", 0.1994, 0, 0.1997], ["N", "2a", 0.4265, 0, 0.7427], ["N", "2a", 0.6864, 0, 0.6925], ["N", "2a", 0.9374, 0, 0.2919]], "relaxed_in": "r²SCAN", "starting_structure": "an ordered model of a disordered alloy, made by putting other elements into a structure from the Materials Project or the Crystallography Open Database and relaxing it with the learned potential PET-OMat"}, "values": {"host_band_gap_eV": 2.44, "stable_charges": [1, 0], "transition_levels": [{"charges": "+1/0", "above_valence_band_eV": 2.43, "below_conduction_band_eV": 0.02, "kind": "shallow donor"}]}, "ground_state": {"method": "r²SCAN", "program": "our DFT code", "energy_above_hull_meV_per_atom": 55, "magnetic_order": "none"}, "notes_on_the_results": {"notes": ["Charges from +1 to −1 were calculated, in a supercell of 72 atoms whose images lie 9.8 Å apart. There, at one mean-value k-point, away from Γ, VASP relaxed ten defect structures with PBEsol, and then, with r²SCAN, the best at each charge that the defect held. A relaxation stops, often at its first step in the second functional, once it is predicted to gain under 4 meV more in the first or 8 meV in the second, and that gain is counted. One that runs out of steps may have up to 50 meV left. The size correction (after Kumagai and Oba) uses a static permittivity of 10.6 to 11.5 by axis. Of three sites it is on the one that is lowest at a charge of +1, by 0.27 and 0.31 eV in PBEsol. Its other charges were started only there, and on another site its levels may differ.", "VASP then ran DD-RSH-CAM on two of the defect's structures and on the perfect cell, with the atoms held. Those are the states that were stable in r²SCAN or might become so, and the hybrid hasn't tested any other charge. The valence-band top is the perfect cell's highest level, moved by r²SCAN's step from its k-point to the true top, and the gap of 2.4 eV is DD-RSH-CAM's by our DFT code. DD-RSH-CAM's share of exact exchange falls from 100% at short range to 17% at long range, which is the inverse of the crystal's electronic permittivity, and is half way between at 0.3 Å.", "As the Fermi level rises through the gap, the defect's charge goes from +1 to 0. (+1/0) is shallow: no deeper state of its electron was found, and a hydrogen-like model with a calculated band mass of 0.15 free-electron masses binds it by roughly 0.018 eV. No negative state was found to be stable in the gap.", "Counting from the valence-band top, the study from r²SCAN's energies, in HSE06's gap of 2.2 eV, has (+1/0) shallow, about 0.018 eV from the conduction-band bottom by a hydrogen-like model.", "At a charge of +1, it has 4 N at 1.74 to 1.83 Å, where Ga had 4 N at 1.92 to 2.01 Å.", "In DD-RSH-CAM some of the charge is in a band at a charge of 0, so that state is left out.", "These further numbers aren't settled. A state at a charge of 0 isn't counted, since some of the charge is in a band. If it is counted, then by DD-RSH-CAM's own states, at +1 and 0, (+1/0) lies 0.71 eV inside the conduction band. The energy of so spread an electron depends on the cell. At its one k-point, the perfect crystal's lowest empty level lies 1.25 eV above the conduction-band bottom, and the electron gains up to 0.31 eV by exchange with itself."]}, "run_times": {"this_property": ["Our DFT code, r²SCAN DFPT permittivity and Born charges with their ground state (8 atoms, 240 k-points, 1,080-point k-mesh for the density and further k-points of its own for the field's response): 42 s on 16 vCPUs (AMD EPYC).", "Our DFT code, RPA@r²SCAN dielectric matrix at one q-point with its ground state (8 atoms, 6 k-points, 889 empty bands, 150 eV screening cutoff): 20 s on 4 vCPUs (AMD EPYC).", "Our DFT code, DD-RSH-CAM single point (8 atoms, 225 k-points): 64 s on 16 vCPUs (AMD EPYC).", "Our DFT code, DD-RSH-CAM's screened stand-in single point with band energies (8 atoms, 225 k-points, bands at 1 k-point): 91 s on 16 vCPUs (Intel Xeon).", "Our DFT code, r²SCAN single point (8 atoms, 96 k-points): 4 s on 4 vCPUs (AMD EPYC).", "Our DFT code, HSE06 single point with band energies (8 atoms, 225 k-points, bands at 1 k-point): 77 s on 16 vCPUs (AMD EPYC).", "Our DFT code, r²SCAN single point with band energies (8 atoms, 225 k-points, bands at 4 k-points): 9 s on 4 vCPUs (AMD EPYC).", "Our DFT code, r²SCAN DFPT Γ-point phonons, permittivity and Born charges with their ground state (8 atoms, 240 k-points, 1,080-point k-mesh for the density and further k-points of its own for the field's response): 61 s on 16 vCPUs (AMD EPYC).", "pydefect, finite-size charge corrections, 10 runs: 2 to 3 s each on 4 vCPUs (AMD EPYC), summing to 22 s.", "Its runs, timed or not, include those on the perfect crystal, and the semilocal search for the defect's structures."]}}